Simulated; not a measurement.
{"material": "amorphous Ga₀.₅Si₀.₅O₁.₀₇N₀.₄₆ on monolayer MoS₂", "family": "amorphous insulators on monolayer channels", "design": {"channel": "MoS2", "host": "Si", "guest": "Ga", "share": 0.5, "nitrogen": 0.3}, "what": "one cell of amorphous Ga₀.₅Si₀.₅O₁.₀₇N₀.₄₆", "formula": "Ga25N23O53Si25", "method": "Quenched from the melt with the learned potential PET-MAD, which also gave the vibrations, and relaxed with its cell in r²SCAN (our DFT code). The gap with vibrations is from one snapshot, so its difference from the gap at rest is noisy. A gap is at Γ. It passes over one filled level for every 20 anions, and up to as many empty ones that are spread over fewer than ten atoms. The optical permittivity is from r²SCAN in VASP.", "check_against_measurements": {"summary": "This method failed its check, against 20 barriers for holes by photoemission on MoS₂ and WS₂ of one or more layers. A change of insulator was 1.31 eV off (root mean square), where 0.5 was allowed and predicting no change gives 1.28. The values were 1.0 eV off, and the worst, one each of TiO₂ and ZnO, 2.5 eV. Three changes of channel on silica were 0.95 eV off, against 0.57. Six conduction edges by internal photoemission were from 0.4 eV too low to 1.4 eV too high. These figures are from before hydrogen was tethered to the anions in the melt. The channel's gap, which the barrier for electrons subtracts, is unchecked, as are the density, the permittivity and the bonds.", "properties": {}}, "caveats": ["By our own rule, a cell is partly crystallised if its cations' strongest Bragg peak is over half a perfect crystal's. Glassy ones have 0.15 to 0.4 of it, and some lie between.", "The hybrid's gaps of these glasses can miss those of real films by about 2 eV either way. Silica's is 9.9 eV against a measured 8.9 (Afanas'ev and Stesmans, 2000)."], "quench_ps": 13.8, "partly_crystallised": false, "density_g_cm3": 3.541, "optical_permittivity_zz": 3.086, "gap_ev": {"r2scan": 2.864, "hse06": 3.848, "dielectric_dependent_pbe0": 5.258, "dielectric_dependent_pbe0_with_vibrations": 5.336}, "cations": {"Ga": {"anions_around": 3.96, "median_bond_angstrom": 1.894}, "Si": {"anions_around": 3.96, "median_bond_angstrom": 1.644}}, "largest_force_left_ev_angstrom": 0.039, "structure_from_learned_potential": {"lattice_angstrom": [[11.945, 0.0, 0.0], [0.0, 11.945, 0.0], [0.0, 0.0, 11.945]], "sites_fractional": [["O", 0.6639, 0.1391, 0.3881], ["N", 0.1952, 0.6474, 0.0338], ["Si", 0.259, 0.3497, 0.1242], ["O", 0.7501, 0.5019, 0.6212], ["Si", 0.6761, 0.802, 0.9478], ["Si", 0.9726, 0.0329, 0.2304], ["O", 0.6822, 0.2804, 0.2206], ["Ga", 0.652, 0.5274, 0.9243], ["Ga", 0.5914, 0.145, 0.0937], ["O", 0.0393, 0.483, 0.589], ["O", 0.2404, 0.3744, 0.431], ["O", 0.024, 0.8872, 0.5964], ["Si", 0.5653, 0.4529, 0.3957], ["Ga", 0.9646, 0.209, 0.3485], ["O", 0.9852, 0.3913, 0.8007], ["Ga", 0.9767, 0.858, 0.9123], ["O", 0.0456, 0.2021, 0.9695], ["Si", 0.3859, 0.9781, 0.1525], ["N", 0.2622, 0.1626, 0.5914], ["Ga", 0.4118, 0.4868, 0.7861], ["N", 0.4391, 0.7464, 0.4334], ["O", 0.0044, 0.7723, 0.795], ["O", 0.3015, 0.2936, 0.2382], ["Ga", 0.8057, 0.0202, 0.0078], ["O", 0.7335, 0.6633, 0.459], ["O", 0.8407, 0.0631, 0.5692], ["Ga", 0.743, 0.7906, 0.3774], ["N", 0.0188, 0.246, 0.4905], ["N", 0.0136, 0.171, 0.2015], ["O", 0.9, 0.3365, 0.0614], ["O", 0.8768, 0.0752, 0.3227], ["Ga", 0.2501, 0.6284, 0.7126], ["Si", 0.6726, 0.5669, 0.1863], ["O", 0.4321, 0.0142, 0.4609], ["O", 0.7743, 0.8194, 0.2253], ["N", 0.7128, 0.054, 0.1212], ["Ga", 0.9351, 0.1752, 0.6181], ["Si", 0.2997, 0.7056, 0.9489], ["O", 0.3609, 0.99, 0.0198], ["O", 0.1216, 0.3496, 0.1116], ["N", 0.2723, 0.6659, 0.2652], ["O", 0.147, 0.3285, 0.6756], ["Ga", 0.8652, 0.9109, 0.5985], ["O", 0.6297, 0.3417, 0.4352], ["Si", 0.3324, 0.1135, 0.4818], ["O", 0.2658, 0.8238, 0.8986], ["N", 0.0787, 0.9827, 0.9144], ["O", 0.6757, 0.4791, 0.0802], ["Si", 0.5001, 0.7568, 0.1194], ["O", 0.2602, 0.0033, 0.2017], ["Si", 0.5771, 0.2994, 0.8693], ["O", 0.1391, 0.5437, 0.7732], ["Ga", 0.1909, 0.1815, 0.7237], ["O", 0.1807, 0.7474, 0.6528], ["Ga", 0.0124, 0.8506, 0.4272], ["Si", 0.3541, 0.778, 0.3227], ["O", 0.5755, 0.6603, 0.1849], ["O", 0.3171, 0.2802, 0.0253], ["O", 0.8556, 0.3099, 0.6282], ["O", 0.3048, 0.4771, 0.1342], ["O", 0.6928, 0.6677, 0.9525], ["N", 0.0477, 0.6135, 0.2076], ["N", 0.8574, 0.873, 0.445], ["Si", 0.0579, 0.639, 0.0628], ["Ga", 0.5205, 0.8812, 0.472], ["N", 0.4229, 0.8431, 0.212], ["N", 0.592, 0.8439, 0.0583], ["Ga", 0.7545, 0.3841, 0.7219], ["Si", 0.0048, 0.5961, 0.5101], ["O", 0.5758, 0.8917, 0.6136], ["N", 0.927, 0.5153, 0.422], ["O", 0.3124, 0.3718, 0.8229], ["Si", 0.0796, 0.4398, 0.7183], ["Si", 0.7055, 0.2654, 0.3521], ["O", 0.8025, 0.6062, 0.1953], ["Ga", 0.9153, 0.3801, 0.5015], ["Ga", 0.5071, 0.1111, 0.3466], ["Ga", 0.6464, 0.9292, 0.1913], ["N", 0.5411, 0.4424, 0.8612], ["O", 0.3387, 0.6267, 0.8456], ["O", 0.6241, 0.6842, 0.6559], ["N", 0.0615, 0.9483, 0.3083], ["Si", 0.3383, 0.2599, 0.8924], ["O", 0.9647, 0.6811, 0.607], ["O", 0.9317, 0.9686, 0.1199], ["Ga", 0.4305, 0.6331, 0.5371], ["Si", 0.02, 0.2599, 0.0896], ["O", 0.8753, 0.0861, 0.8902], ["Ga", 0.2314, 0.9664, 0.9428], ["Si", 0.2965, 0.6109, 0.1294], ["O", 0.6565, 0.2765, 0.7607], ["N", 0.6386, 0.9147, 0.3651], ["O", 0.0327, 0.14, 0.7459], ["Si", 0.3474, 0.3296, 0.3612], ["O", 0.0015, 0.7652, 0.0473], ["N", 0.492, 0.0675, 0.1948], ["N", 0.0782, 0.694, 0.4251], ["O", 0.8356, 0.2975, 0.3767], ["N", 0.4099, 0.2148, 0.4148], ["O", 0.6455, 0.4998, 0.2996], ["O", 0.2251, 0.0755, 0.4028], ["N", 0.8119, 0.8625, 0.965], ["Ga", 0.7669, 0.0136, 0.4162], ["Ga", 0.1714, 0.279, 0.5247], ["Ga", 0.9211, 0.4401, 0.9274], ["N", 0.3661, 0.5504, 0.6429], ["Si", 0.05, 0.7709, 0.6707], ["N", 0.3985, 0.6803, 0.0543], ["O", 0.7799, 0.45, 0.8675], ["O", 0.5642, 0.5393, 0.5041], ["O", 0.4386, 0.4341, 0.3554], ["N", 0.6359, 0.2566, 0.9935], ["O", 0.4649, 0.2202, 0.8654], ["O", 0.2547, 0.8601, 0.3691], ["Ga", 0.7358, 0.3306, 0.0838], ["Ga", 0.9169, 0.5628, 0.279], ["O", 0.979, 0.5542, 0.9999], ["O", 0.6132, 0.8313, 0.8292], ["Ga", 0.8687, 0.8184, 0.1105], ["Si", 0.009, 0.1026, 0.8822], ["Si", 0.6801, 0.5999, 0.564], ["Si", 0.1374, 0.6605, 0.3038], ["Si", 0.6476, 0.8162, 0.6982], ["Si", 0.2003, 0.9745, 0.3186], ["O", 0.2554, 0.1533, 0.8573], ["O", 0.7802, 0.8422, 0.6979]]}, "structure_after_r2scan": {"lattice_angstrom": [[11.874, -0.058, 0.014], [-0.058, 12.068, 0.245], [0.014, 0.245, 11.837]], "sites_fractional": [["O", 0.6621, 0.1373, 0.3931], ["N", 0.1942, 0.6537, 0.0313], ["Si", 0.259, 0.3535, 0.1221], ["O", 0.7556, 0.5036, 0.6242], ["Si", 0.6771, 0.8021, 0.9472], ["Si", 0.9719, 0.0338, 0.229], ["O", 0.6765, 0.2788, 0.2226], ["Ga", 0.6531, 0.5308, 0.9241], ["Ga", 0.594, 0.1482, 0.095], ["O", 0.045, 0.4831, 0.5877], ["O", 0.2462, 0.3765, 0.4343], ["O", 0.0235, 0.8815, 0.5939], ["Si", 0.5698, 0.4506, 0.3988], ["Ga", 0.9652, 0.2062, 0.3473], ["O", 0.9797, 0.3904, 0.7993], ["Ga", 0.9761, 0.8602, 0.9092], ["O", 0.0447, 0.2025, 0.9674], ["Si", 0.3863, 0.9789, 0.1519], ["N", 0.2621, 0.1613, 0.5923], ["Ga", 0.4106, 0.4872, 0.7888], ["N", 0.4394, 0.7447, 0.4329], ["O", 0.0085, 0.7713, 0.7981], ["O", 0.2971, 0.299, 0.2407], ["Ga", 0.8041, 0.0207, 0.0054], ["O", 0.7335, 0.663, 0.4578], ["O", 0.8425, 0.0618, 0.5724], ["Ga", 0.7402, 0.7935, 0.3792], ["N", 0.0186, 0.247, 0.4886], ["N", 0.0161, 0.1708, 0.2004], ["O", 0.902, 0.3382, 0.0614], ["O", 0.8766, 0.0751, 0.3224], ["Ga", 0.2487, 0.6247, 0.7124], ["Si", 0.6727, 0.5701, 0.1853], ["O", 0.4301, 0.0114, 0.464], ["O", 0.7743, 0.8203, 0.2268], ["N", 0.7138, 0.0559, 0.1197], ["Ga", 0.9346, 0.1743, 0.6187], ["Si", 0.3002, 0.7122, 0.9438], ["O", 0.3612, 0.9921, 0.0183], ["O", 0.1219, 0.352, 0.1041], ["N", 0.2722, 0.6636, 0.2652], ["O", 0.1476, 0.3267, 0.6767], ["Ga", 0.8657, 0.9111, 0.6007], ["O", 0.6322, 0.3386, 0.4403], ["Si", 0.3301, 0.1091, 0.4831], ["O", 0.2693, 0.8316, 0.8917], ["N", 0.0779, 0.9843, 0.9135], ["O", 0.6741, 0.4814, 0.0834], ["Si", 0.4998, 0.7588, 0.118], ["O", 0.2624, 0.0061, 0.204], ["Si", 0.5783, 0.3053, 0.8714], ["O", 0.1404, 0.5355, 0.7774], ["Ga", 0.1938, 0.181, 0.7261], ["O", 0.1789, 0.7418, 0.6489], ["Ga", 0.0081, 0.8488, 0.4276], ["Si", 0.3529, 0.7752, 0.3214], ["O", 0.5729, 0.6595, 0.186], ["O", 0.3189, 0.2804, 0.0294], ["O", 0.8555, 0.307, 0.6274], ["O", 0.3049, 0.4802, 0.1278], ["O", 0.6935, 0.6688, 0.9571], ["N", 0.0482, 0.6111, 0.207], ["N", 0.8529, 0.8751, 0.4482], ["Si", 0.0563, 0.642, 0.061], ["Ga", 0.5172, 0.8794, 0.4698], ["N", 0.4224, 0.8428, 0.2096], ["N", 0.5942, 0.846, 0.0565], ["Ga", 0.7643, 0.3847, 0.726], ["Si", 0.0003, 0.5946, 0.5123], ["O", 0.5811, 0.886, 0.6084], ["N", 0.9219, 0.5159, 0.4249], ["O", 0.3114, 0.3698, 0.8235], ["Si", 0.081, 0.4362, 0.718], ["Si", 0.7039, 0.2637, 0.3552], ["O", 0.8032, 0.6121, 0.189], ["Ga", 0.9145, 0.3764, 0.4966], ["Ga", 0.5056, 0.1091, 0.3462], ["Ga", 0.6439, 0.931, 0.1905], ["N", 0.5402, 0.446, 0.8652], ["O", 0.3387, 0.6319, 0.8439], ["O", 0.6223, 0.6789, 0.6558], ["N", 0.0599, 0.947, 0.307], ["Si", 0.3395, 0.2591, 0.8965], ["O", 0.9624, 0.675, 0.6116], ["O", 0.93, 0.9713, 0.1193], ["Ga", 0.4335, 0.63, 0.5383], ["Si", 0.0211, 0.2606, 0.0861], ["O", 0.8737, 0.0905, 0.8864], ["Ga", 0.2331, 0.9703, 0.9375], ["Si", 0.2955, 0.6129, 0.1271], ["O", 0.656, 0.2849, 0.7616], ["N", 0.6355, 0.9156, 0.362], ["O", 0.0346, 0.1416, 0.7453], ["Si", 0.3495, 0.3295, 0.3621], ["O", 0.0003, 0.7674, 0.0485], ["N", 0.4934, 0.0654, 0.1947], ["N", 0.0705, 0.6937, 0.422], ["O", 0.836, 0.2956, 0.3728], ["N", 0.4079, 0.2106, 0.4122], ["O", 0.653, 0.5003, 0.3028], ["O", 0.2222, 0.0651, 0.4092], ["N", 0.812, 0.8654, 0.963], ["Ga", 0.7636, 0.012, 0.4144], ["Ga", 0.1714, 0.2792, 0.5256], ["Ga", 0.9239, 0.445, 0.9272], ["N", 0.3637, 0.5473, 0.644], ["Si", 0.0485, 0.7654, 0.6707], ["N", 0.3982, 0.6857, 0.0516], ["O", 0.7808, 0.4543, 0.8701], ["O", 0.5663, 0.5344, 0.5065], ["O", 0.4444, 0.4311, 0.3535], ["N", 0.6392, 0.2622, 0.9955], ["O", 0.467, 0.2234, 0.8705], ["O", 0.2525, 0.8538, 0.3667], ["Ga", 0.7357, 0.3359, 0.0863], ["Ga", 0.9133, 0.5668, 0.2799], ["O", 0.9774, 0.5604, 0.9959], ["O", 0.6107, 0.8251, 0.827], ["Ga", 0.8687, 0.8208, 0.1111], ["Si", 0.0084, 0.1041, 0.8825], ["Si", 0.6813, 0.5976, 0.5656], ["Si", 0.1354, 0.6597, 0.3032], ["Si", 0.6488, 0.8088, 0.6971], ["Si", 0.1993, 0.9711, 0.3202], ["O", 0.258, 0.1517, 0.8626], ["O", 0.7827, 0.8322, 0.6996]]}, "run_times": ["r²SCAN and HSE06 on the channel in our DFT code, 2 runs (3 to 12 atoms): 8 to 30 s each on 16 vCPUs (AMD EPYC, Intel Xeon).", "melt, quench and vibrations of the glass with PET-MAD, 6 runs (126 atoms): 2,041 to 3,072 s each on 4 vCPUs (AMD EPYC).", "r²SCAN relaxation of the glass in our DFT code, 6 runs (126 atoms): 145 to 223 s each on 16 vCPUs (AMD EPYC).", "levels of the glass in our DFT code, once with HSE06 and twice with dielectric-dependent PBE0, 6 runs (126 atoms): 369 to 1,123 s each on 16 vCPUs (AMD EPYC, Intel Xeon).", "melt and quench of the film with PET-MAD, 16 runs (148 atoms): 1,185 to 3,159 s each on 4 vCPUs (AMD EPYC, Intel Xeon).", "relaxation of the sheet on the film with PET-MAD and D3, 16 runs (184 atoms): 229 to 668 s each on 4 vCPUs (AMD EPYC, Intel Xeon).", "r²SCAN+rVV10 relaxation of the stack in our DFT code, 16 runs (184 atoms): 61 to 153 s each on 16 vCPUs (AMD EPYC)."]}